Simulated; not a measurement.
{"formula": "SrAl2", "space_group": "Imma", "property": "orbital make-up of the electronic states", "method": {"name": "r²SCAN, with Löwdin's projections of the states", "program": "our DFT code", "known_error": "In our tests on 61 crystals, our DFT code and VASP agreed within 0.05 eV on a centre and 1 point on a share nine times in ten, but another choice of orbitals often changes a share by 10 to 60% of itself, and typically moves a centre by 0.1 eV, or by 0.3 for an early metal's d and 0.7 for a metal's p."}, "notes": ["Our DFT code projects the states on free atoms' orbitals, made orthogonal by Löwdin's method, and our own script averages over energy, so counts and shares are approximate.", "A shell's centre is the mean energy of the middle 80% of its filled states, over all its element's atoms, and its marks are the means around their 10% and 90% points. Its count includes its share of the bonds, so a formally empty shell has one too.", "Energies are from the Fermi level, and states are counted down to −17 eV. A shell may have gaps between its marks, so its centre is a mean and needn't be a level. Weight in a distant band can pull a mark far out, and the centre too.", "Densities of states are of both spins, and are converged to about 5%, except beside narrow peaks and in dips. Those at the Fermi level are averaged over about 0.1 eV, so beside a steep edge they take in its tail.", "The rest of the states lies in shells that aren't named, such as most elements' outer s, or in no orbital, as between the atoms. Most metals' empty p shells aren't projected on, so their neighbours' counts and shares take in part of that weight.", "The empty d shell of Sr is projected on for the shares, and not for the counts.", "The d shell of Sr is wide enough to take in part of the neighbours' states, so its weight at the Fermi level can be too high."], "caution": "The crystal's structure or ground state is in some doubt; see the notes after the results.", "structure": {"cell": {"a": 4.798, "b": 7.929, "c": 7.915}, "sites": [["Sr", "4e", 0, 0.25, 0.0507], ["Al", "8h", 0, 0.0694, 0.6603]], "relaxed_in": "r²SCAN", "starting_structure": "a calculated one from the Materials Project"}, "values": {"filled_shells": {"Al 3p": {"electrons_per_atom": 2.6, "centre_eV": -2.53, "lower_mark_eV": -5.9, "upper_mark_eV": -0.9}}, "states_at_the_fermi_level_per_eV_per_atom": 0.17, "mean_states_per_eV_per_atom_in_ranges_from_the_fermi_level": {"−1.5 to 0 eV": 0.39, "−0.3 to 0 eV": 0.16, "0 to 0.3 eV": 0.31, "0 to 1.5 eV": 0.56}, "shares_at_the_fermi_level_percent": {"Al 3p": 50, "Sr 4d": 30, "the rest": 19}, "states_at_the_fermi_level_per_eV_per_atom_of_its_element": {"Sr 4d": 0.16, "Al 3p": 0.13}}, "ground_state": {"method": "r²SCAN", "program": "our DFT code", "energy_above_hull_meV_per_atom": 0, "magnetic_order": "none"}, "notes_on_the_results": {"notes": ["Within 1.5 eV of the Fermi level the density of states, per eV and atom and averaged over about 0.1 eV, is highest (0.79) at the upper end of that range. Within 1.5 eV of the Fermi level it is lowest (0.16) at −0.20 eV.", "The remaining notes are on the crystal's structure and ground state.", "Only estimates put some other structures of this formula higher, so one may still be lower. They rest partly on a stored DFT result in VASP's r²SCAN, shifted by a fit to the scale of our DFT code's r²SCAN, and partly on a structure that a learned potential relaxed, and DFT didn't."]}, "run_times": {"this_property": ["Our DFT code, r²SCAN single point with density of states, 2 runs (6 atoms, 9×9×9 k-mesh, 16×16×16 k-mesh for the density of states): 14 to 20 s each on 16 vCPUs.", "Of these, the runs added for the analysis of the shells used 3.7 vCPU-minutes.", "Of these, the runs added for the analysis of the Fermi level used 5.3 vCPU-minutes."]}}